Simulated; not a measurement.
{"formula": "Ag2In2SeS3", "space_group": "C2", "property": "point defect", "of": {"defect": "N on Se's site"}, "method": {"name": "r²SCAN+rVV10 supercell at one k-point, searched from several starting structures in PBEsol, corrected for its size, and set against HSE06's band edges", "program": "VASP 6.6.1, with our DFT code for the band edges and the permittivity, and pydefect 0.10.1 for the correction", "known_error": "Twenty-four acceptors' levels were 0.26 eV from measured ones on average, and mostly too deep; formation energies were 0.5 eV off for Schottky and Frenkel pairs, nearly all in halides, and a like calculation of neutral oxygen vacancies was 0.8 eV off."}, "notes": ["Charges from +1 to −1 were calculated, in a supercell of 48 atoms whose images lie 10.9 Å apart. There, at one mean-value k-point, away from Γ, VASP relaxed eight defect structures with PBEsol, and then, with r²SCAN+rVV10, the best at each charge that the defect held. A relaxation stops, often at its first step in the second functional, once it is predicted to gain under 4 meV more in the first or 8 meV in the second, and that gain is counted. One that runs out of steps may have up to 50 meV left. The size correction (after Kumagai and Oba) uses a static permittivity of 9.8 to 10.5 by axis.", "N₂ is taken as no richer than at 1000 K and 1 bar, and all else is at 0 K.", "The remaining notes are on the crystal's structure and ground state.", "r²SCAN+rVV10 puts Cu's and Ag's filled d levels too high, so such a compound's gap is typically 0.6 to 1.1 eV too narrow, and can close."], "caution": "Some of these results are doubtful; see the notes after them.", "structure": {"cell": {"a": 12.827, "b": 5.879, "c": 5.974, "beta": 117.4}, "sites": [["Ag", "4c", 0.1346, 0, 0.8647], ["In", "4c", 0.1251, 0.4866, 0.377], ["Se", "2a", 0, 0.7459, 0], ["S", "2b", 0, 0.2502, 0.5], ["S", "4c", 0.2479, 0.2338, 0.2631]], "relaxed_in": "r²SCAN+rVV10", "starting_structure": "a calculated one from the Open Quantum Materials Database"}, "values": {"host_band_gap_eV": 1.34, "stable_charges": [0, -1], "transition_levels": [{"charges": "0/-1", "above_valence_band_eV": 0.62, "below_conduction_band_eV": 0.73}], "formation_energy_with_fermi_level_at_valence_band_top_eV": {"+1": 4.43, "0": 3.63, "-1": 4.25}, "formation_energy_with_fermi_level_in_mid_gap_eV": 3.58, "growth_for_these_energies": {"favours_the_defect": "most", "chemical_potentials_from_elements_at_0_K_eV": {"N": -1.03, "Se": -0.37}, "in_equilibrium_with": ["the phases into which the crystal would decompose, in its place", "elemental Ag", "N₂ gas at 1000 K and 1 bar", "solid Ag₂Se from the Materials Project"]}, "unpaired_electrons": {"0": 1, "-1": 0}}, "ground_state": {"method": "r²SCAN+rVV10", "program": "our DFT code", "energy_above_hull_meV_per_atom": 7, "magnetic_order": "none"}, "notes_on_the_results": {"notes": ["Aligned by the mean electrostatic potential, HSE06's valence-band top lies 0.43 eV below r²SCAN+rVV10's, and its conduction-band bottom 0.23 eV above r²SCAN+rVV10's, whose gap is 0.69 eV with the supercell's settings. Unless it is said below, a deep level stays put while those edges move, so its depth changes by that edge's shift.", "At a charge of −1, it has 2 In at 2.08 Å and 2 Ag at 2.22 Å, where Se had 2 In at 2.58 Å and 2 Ag at 2.67 Å, and lies 0.3 Å off the site. At a charge of 0, with one unpaired electron and 37% of the atoms' spin on one N, it has 2 In at 2.12 Å and 2 Ag at 2.22 Å, where Se had 2 In at 2.58 Å and 2 Ag at 2.67 Å, and lies 0.3 Å off the site.", "These energies put the crystal 7 meV per atom above its competing phases of other formulas, which is within the functional's error, so it is taken as level with them, which narrows the chemical potentials' range or fixes them.", "The following capture's numbers are only for information, and aren't settled, since its level may in truth be shallow. At a charge of 0 the defect can capture an electron from the conduction-band bottom, which frees 0.73 eV. The atoms then move, by 2.1 amu^½ Å in mass-weighted distance, and give 0.16 eV to phonons, so the emission peaks at 0.56 eV. Of that relaxation, 0.07 eV is the correction for the cell's size, mostly for the ions' polarisation beyond it. The motion and its forces are only those within the cell. By the forces that set off that motion, the phonons' mean energy is 35 meV, and so the Huang–Rhys factor is 4.7. That makes the band 0.18 eV wide at half its height in the cold, and 0.23 eV at 300 K. The two states' parabolas cross 0.49 eV up, which is the classical barrier to capture without light. Any error in HSE06's gap passes into these energies.", "At a charge of +1 at least one starting structure didn't settle, or rearranged the whole cell, and is left out.", "At a charge of +1, where it isn't stable, the last carriers may be the band's own, which only so small a cell holds near the defect. The depth of the level (0/−1) is nearly all the valence-band top's move to HSE06's and the size correction, so it may in truth be shallow. Only the nearest neighbours are listed, so longer bonds may be left out."]}, "run_times": {"this_property": ["Our DFT code, r²SCAN single point, 2 runs (8 atoms): 11 s (48 k-points) and 28 s (200 k-points) on 4 vCPUs (AMD EPYC).", "Our DFT code, r²SCAN single point with band energies (8 atoms, 128 k-points, bands at 194 k-points): 14 s on 16 vCPUs (AMD EPYC).", "Our DFT code, r²SCAN single point with band energies, 2 runs (8 atoms): 16 s (128 k-points, bands at 5 k-points) and 19 s (5×5×5 k-mesh, bands at 4 k-points) on 4 vCPUs (AMD EPYC).", "Our DFT code, HSE06 single point with band energies (8 atoms, 75 k-points, bands at 1 k-point): 1.7 min on 16 vCPUs (AMD EPYC).", "Our DFT code, r²SCAN DFPT Γ-point phonons, permittivity and Born charges with their ground state (8 atoms, 200 k-points, further k-points of its own for the field's response): 1.9 min on 16 vCPUs (AMD EPYC).", "pydefect, finite-size charge corrections, 14 runs: 2 to 4 s each on 4 vCPUs (AMD EPYC), summing to 38 s.", "Its runs, timed or not, include those on the perfect crystal, and any on an element, but not those behind its hull of competing phases."]}}